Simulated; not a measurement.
{"formula": "CaTa2O6", "space_group": "P4_2/mnm", "property": "lattice thermal conductivity", "of": {"temperature_K": 300}, "method": {"name": "the phonons' Boltzmann equation with three-phonon, four-phonon and isotope scattering, and wave-like tunnelling between branches, on forces from r²SCAN", "program": "The DFT code, phono3py 4.13 and FourPhonon 1.3, with our own scripts for the force constants", "known_error": "In our test of r²SCAN near 300 K on 7 crystals with such strongly damped phonons, it was typically a factor of 1.4 from the measured value, and mostly too low. Our tests had no runs at half the displacements."}, "notes": ["The crystal is taken as perfectly ordered, and any mixing of its elements on one kind of site, as in a solid solution, would usually lower the conductivity, and greatly if their masses differ widely.", "The conductivity is a mean over directions, for the perfect lattice as it is at 0 K, whether or not that survives to this temperature.", "The force constants were fitted to the forces in 66 randomly displaced supercells, with Born charges found by perturbation theory with r²SCAN.", "The strongest bonds set the cubic forces' share, which says little of a loosely held atom.", "The carriers' medians are weighted by the heat that each mode carries, and that of the free path needn't be the product of the other two. These medians follow whichever modes still carry the heat, so more scattering can raise them.", "Branches are counted from the lowest at each wavevector.", "The phonons' mesh has 405 wavevectors, and a listed mode's share of the heat is that of all its equivalent wavevectors together. The modes nearest Γ also stand for the longer waves that the mesh misses, so their shares, and those of the lowest frequencies, depend on the mesh. The four-phonon rates are sampled at random, so the lifetime and share of a mode that is scattered mostly that way can be far off.", "Tunnelling between branches is in the conductivity, and is left out of the shares of the heat and of the medians.", "Wavevectors q are in the reciprocal axes of the conventional cell.", "The values leave out spin–orbit coupling.", "The remaining notes are on the crystal's structure and ground state.", "In a wide-gap oxide of Ti, V, Nb, Ta, Mo or W, the gap in r²SCAN is typically 0 to 15% below the measured edge of absorption, by our tests."], "caution": "Some of these results are doubtful; see the notes after them.", "values": {"conductivity_W_per_m_K": 4.0, "conductivity_by_axis_W_per_m_K": {"a": 4.2, "b": 4.2, "c": null}, "isotopically_pure_conductivity_W_per_m_K": 4.0, "conductivity_in_100_nm_grains_W_per_m_K": 3.4, "conductivity_by_axis_within_one_100_nm_grain_W_per_m_K": {"a": 3.6, "b": 3.6, "c": null}, "frequency_below_which_heat_is_carried_in_100_nm_grains_cm-1": {"50%": 84, "90%": 293}, "percent_of_heat_by_the_lowest_three_branches_in_100_nm_grains": 39, "lattice_thermal_diffusivity_mm2_per_s": 1.6, "isochoric_heat_capacity_MJ_per_m3_K": 2.52, "heat_carriers": {"median_free_path_nm": 7.1, "median_speed_km_per_s": 2.8, "median_lifetime_ps": 2.1, "percent_of_heat_capacity_that_carries_half_the_heat": 3.1}, "frequency_below_which_heat_is_carried_cm-1": {"50%": 74, "90%": 274}, "percent_of_heat_by_frequency_cm-1": {"0 to 50": 24, "50 to 100": 42, "100 to 150": 13, "150 to 200": 5, "200 to 250": 5, "250 to 300": 4, "300 to 350": 2, "350 to 400": 2, "over 400": 4}, "percent_of_heat_by_branch": {"1": 18, "2": 13, "3": 13, "4": 7, "5": 12, "6": 5, "7 to 54": 33}, "modes_that_carry_the_most_heat": [{"branch": 1, "at": "q = (1/9, 0, 0)", "equivalent_wavevectors": 4, "frequency_cm-1": 21, "speed_km_per_s": 2.8, "lifetime_ps": 54, "percent_of_heat": 4.7}, {"branch": 1, "at": "q = (1/9, 0, 1/5)", "equivalent_wavevectors": 8, "frequency_cm-1": 37, "speed_km_per_s": 3.3, "lifetime_ps": 20, "percent_of_heat": 3.7}, {"branch": 5, "at": "q = (0, 0, 1/5)", "equivalent_wavevectors": 2, "frequency_cm-1": 52, "speed_km_per_s": 7.2, "lifetime_ps": 12, "percent_of_heat": 3.1}, {"branch": 3, "at": "q = (2/9, 1/9, 0)", "equivalent_wavevectors": 8, "frequency_cm-1": 51, "speed_km_per_s": 5.5, "lifetime_ps": 6.5, "percent_of_heat": 2.8}, {"branch": 3, "at": "q = (1/9, 1/9, 1/5)", "equivalent_wavevectors": 8, "frequency_cm-1": 52, "speed_km_per_s": 4.3, "lifetime_ps": 7.6, "percent_of_heat": 2.2}, {"branch": 5, "at": "q = (1/9, 0, 1/5)", "equivalent_wavevectors": 8, "frequency_cm-1": 65, "speed_km_per_s": 5.9, "lifetime_ps": 3.0, "percent_of_heat": 1.9}, {"branch": 2, "at": "q = (1/9, 1/9, 0)", "equivalent_wavevectors": 4, "frequency_cm-1": 30, "speed_km_per_s": 2.8, "lifetime_ps": 26, "percent_of_heat": 1.8}, {"branch": 4, "at": "q = (1/9, 0, 0)", "equivalent_wavevectors": 4, "frequency_cm-1": 44, "speed_km_per_s": 5.5, "lifetime_ps": 4.8, "percent_of_heat": 1.6}], "heat_capacity_weighted_anharmonic_linewidth_percent_of_frequency": 4.7, "cubic_forces_at_classical_thermal_displacements_percent_of_harmonic": 14, "four_phonon_percent_of_heat_carrying_phonons_scattering": 19, "tunnelling_percent_of_conductivity": 18}, "structure": {"cell": {"a": 4.864, "c": 9.561}, "sites": [["Ca", "2a", 0, 0, 0], ["Ta", "4e", 0, 0, 0.3327], ["O", "4f", 0.3246, 0.3246, 0], ["O", "8j", 0.2874, 0.2874, 0.3084]], "relaxed_in": "r²SCAN", "starting_structure": "a guess, made by putting other elements into another crystal's structure, and relaxing or resizing it with learned potentials"}, "ground_state": {"method": "r²SCAN", "program": "dft", "energy_above_hull_meV_per_atom": 75, "magnetic_order": "none"}, "notes_on_the_results": {"notes": ["Each supercell was also run at half its displacements. The harmonic constants were fitted to the combination of both sets of forces in which the quartic ones cancel.", "The value along c isn't settled, since in the relaxation-time approximation it changes by 29% between a coarser mesh of phonons and this one.", "The conductivity would be 28% higher without four-phonon scattering, and 4% lower in the relaxation-time approximation.", "Our own correction for the longest sound waves, which phono3py's mesh samples poorly, gives 8% of the conductivity.", "The grains' walls are taken to scatter every phonon. The conductivity in grains includes 0.70 W/(m K) of tunnelling, which was calculated again with the walls' scattering added to the modes' widths. The values by axis within one grain include tunnelling.", "Tunnelling isn't calculated again for the mean values without four-phonon scattering and with one isotope of each element, but is held at 0.70 W/(m K).", "By the fitted force constants, the lowest optical mode at Γ is 39 cm⁻¹, moving the atoms mostly perpendicular to c, with 100% of its kinetic energy on Ta; and the lowest mode of the waves that double the cell, at A, is 22 cm⁻¹, moving the atoms mostly perpendicular to c, with 89% of its kinetic energy on Ta. Under 40 cm⁻¹ the fit can be off by tens of cm⁻¹, and can hide a weak instability. A mode can be low because its atoms are heavy, so these shares needn't show which atom is held most loosely.", "At 300 K its phonons are strongly damped. Heat then also shifts their frequencies, which is left out, and can change the value by a third or more.", "A separate calculation of its harmonic spectrum, by frozen waves, found no imaginary mode at its own wavevectors.", "The remaining notes are on the crystal's structure and ground state.", "The crystal lies 75 meV per atom above another structure of this formula, a measured one (COD 9012587) in space group Pnma."]}, "run_times": {"this_property": ["Drawing of randomly displaced supercells: 2 s on 4 vCPUs (AMD EPYC).", "r²SCAN single point, 66 runs: from 9 s (72 atoms, 4 k-points) to 53 s (72 atoms, 6 k-points) on 16 vCPUs (Intel Xeon), summing to 22 min.", "r²SCAN single point, 4 runs: from 13 s to 23 s (both of those: 90 atoms, 2 k-points) on 4 vCPUs, summing to 62 s.", "r²SCAN DFPT permittivity and Born charges with their ground state (18 atoms, 75 k-points, further k-points of its own for the field's response): 16 s on 16 vCPUs (Intel Xeon).", "r²SCAN single point, 66 runs: from 15 s (54 atoms, 2×2×2 k-mesh) to 4.2 min (90 atoms, 2×2×2 k-mesh) on 4 vCPUs (Intel Xeon), summing to 56 min.", "phono3py and FourPhonon, phonon Boltzmann transport with three-phonon scattering and randomly sampled four-phonon processes, after a fit of force constants to given forces (18 atoms, 405 three-phonon q-points): 3.3 min on 16 vCPUs (AMD EPYC).", "Together these used 11 vCPU-hours."]}}